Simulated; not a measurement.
{"material": "C2/m CuAl(10-1) on P6/mmm YCu₅(10-10)", "family": "joints between two conductors", "design": {"substrate": "YCu5", "film": "CuAl", "fit": 1}, "method": "One abrupt interface between two stoichiometric slabs in vacuum, at 0 K, with the film strained to the substrate. Indices are on the axes of each space group's standard setting. Each crystal was relaxed beforehand in r²SCAN+rVV10 in VASP. The learned potential PET-MAD ranked its faces and endings, and with D3 chose the arrangement, and but for magnetic metals and some other magnets set the film's thinning and inner displacements and each slab's far face, which DFT holds as they are. r²SCAN+rVV10 in our DFT code (PAW, 480 eV, dipole correction) relaxed up to 6 Å on each side of the interface, and the same atoms of each slab alone, for up to three pairs of endings. The values are those of the pair with the highest work of separation less the cost of its two cuts, which is the potential's less what the bare slabs gain in DFT.", "check_against_measurements": {"summary": "The works were compared with published values for 30 pairs. The 6 pairs of solid elements, whose values rest on estimated surface energies, were 0.27 J/m² off (root mean square), but the 24 of a metal on a carbide, nitride or boride, mostly measured as liquid drops and then raised by 28% (the median by which the solid metals' calculated surface energies exceed their liquids' measured surface tensions), were 1.3 J/m² too high on average, and their differences hardly beat predicting none (1.15 against 1.26 J/m²). The work functions of 41 faces, nearly all of elements, were 0.31 eV off, and 0.11 eV too low on average. Works between other compounds, and the distance, are unchecked. About a fifth of the library was added after this comparison: most of its magnets, ordered alloys and semimetals, every crystal of over 24 atoms, and those with Pr, Nd or a noble gas.", "properties": {"work of separation": {"bar": "missed, with an error in a change of 1.18 J/m², against a bar of 0.45 and 1.44 for predicting no change", "least_change_taken_as_resolved": "1.45 J/m²"}, "contact potential": {"bar": "missed, with an error in a change of 0.41 eV, against a bar of 0.30 and 0.82 for predicting no change", "least_change_taken_as_resolved": "0.45 eV"}}}, "warnings": ["Nothing tests how far the two crystals would react in time, or whether this interface could be grown. Other faces, endings or oxygen contents can give very different values."], "caution": "Some of these results are doubtful; see the notes after them.", "substrate": {"formula": "YCu5", "space_group": "P6/mmm", "lattice_lengths_A": [4.995, 4.995, 4.01], "face": "(10-10)", "cells_in_the_ending": 1, "outer_planes_before_relaxing": "Cu, Cu₂ at 0.7 Å, Cu at 1.4 Å, YCu at 2.9 Å", "on_the_relaxed_bare_face": "each element's outermost atom lies at a depth of 0.0 Å for Cu and 2.7 Å for Y", "bare_work_function_eV": 4.36}, "film": {"formula": "CuAl", "space_group": "C2/m", "lattice_lengths_A": [11.932, 4.062, 6.834], "face": "(10-1)", "cells_in_the_ending": 1, "outer_planes_before_relaxing": "Al, CuAl at 0.9 Å, Al at 1.3 Å, Cu₃Al at 2.1 Å", "on_the_relaxed_bare_face": "each element's outermost atom lies at a depth of 0.0 Å for Al and 0.8 Å for Cu", "note": "The lattice lengths are the unstrained crystal's, and the bare levels the strained film's.", "bare_work_function_eV": 4.39}, "fit": "1 cell of CuAl(10-1) on 2 of YCu₅(10-10), with [010] along [0001], in 40.1 Å² and 76 atoms; the film is strained by +2.0% and −1.3% in the plane and −0.2% along its normal", "values": {"work_of_separation_J_per_m2": 3.25, "shortest_distance_across_A": 2.34, "contact_potential_eV": 0.03}, "standard_errors": {}, "definitions": {"work_of_separation_J_per_m2": "The energy to part the interface into two relaxed slabs, with the film still strained.", "shortest_distance_across_A": "The shortest distance between an atom of the substrate and one of the film.", "contact_potential_eV": "The film's work function less the substrate's, on the bare faces that join."}, "search": ["the learned potential PET-MAD, with D3's dispersion, relaxed 48 placings of 6 pairs of endings, and has a work of separation of 3.62 J/m² for this one", "YCu₅ ends, before relaxing and in one cell of its face, in Cu, Cu₂ at 0.7 Å, Cu at 1.4 Å, YCu at 2.9 Å", "CuAl ends, before relaxing and in one cell of its face, in Al, CuAl at 0.9 Å, Al at 1.3 Å, Cu₃Al at 2.1 Å"], "other_endings": ["in the same DFT with YCu₅ ending in YCu, Cu at 1.4 Å, Cu₂ at 2.2 Å, Cu at 2.9 Å, which ranks 0.24 J/m² behind: contact potential +0.99 eV and work of separation 3.02 J/m², with a bare work function of 3.40 eV for YCu₅ and Cu–Cu nearest across (its joined cell's furthest atom, of Cu, moved 0.30 Å)", "in the same DFT with CuAl ending in CuAl, Al at 0.5 Å, Cu₃Al at 1.3 Å, Al at 2.1 Å, which ranks 0.40 J/m² behind: contact potential +0.17 eV and work of separation 2.81 J/m², with a bare work function of 4.53 eV for CuAl and Cu–Cu nearest across (its joined cell's furthest atom, of Al, moved 0.74 Å)"], "bonding": "shortest distance across 2.34 Å (Al–Cu, the film's atom first); contacts within 1.17 times their covalent radii and 0.7 Å of both atoms' shortest: Al–Cu 42.4 per nm² at 2.34–2.76 Å, Cu–Cu 20.0 per nm² at 2.50–2.94 Å", "structure": {"cell_A": [[4.01, 0.0, 0.0], [0.0, 9.99, 0.0], [0.0, 0.0, 38.4]], "symbols": "Y Cu Cu Cu Cu Cu Y Cu Cu Cu Cu Cu Y Cu Cu Cu Cu Cu Y Cu Cu Cu Cu Cu Y Cu Cu Cu Cu Cu Y Cu Cu Cu Cu Cu Cu Al Cu Cu Al Cu Al Cu Al Al Cu Al Cu Cu Al Cu Al Cu Al Al Cu Al Cu Cu Al Cu Al Cu Al Al Cu Al Cu Cu Al Cu Al Cu Al Al", "substrate_atoms": 36, "positions_from_the_learned_potential_A": [[4.01, 2.5, 6.73], [2.0, 9.99, 6.71], [4.01, 0.0, 8.1], [2.0, 1.26, 8.8], [2.0, 3.74, 8.8], [4.01, 2.5, 9.53], [0.0, 0.0, 10.96], [2.0, 2.5, 10.96], [0.0, 2.5, 12.37], [2.01, 3.75, 13.09], [2.01, 1.25, 13.09], [0.0, 4.98, 13.81], [4.01, 2.34, 15.37], [2.0, 0.03, 15.28], [4.01, 0.05, 17.91], [2.0, 1.35, 17.38], [2.0, 3.78, 17.34], [0.0, 2.63, 18.29], [4.01, 7.49, 6.73], [2.0, 4.99, 6.71], [4.01, 4.99, 8.1], [2.0, 6.25, 8.8], [2.0, 8.73, 8.8], [4.01, 7.49, 9.53], [0.0, 5.0, 10.96], [2.0, 7.49, 10.96], [0.0, 7.49, 12.37], [2.01, 8.74, 13.09], [2.01, 6.24, 13.09], [0.0, 0.02, 13.73], [4.01, 7.64, 15.28], [2.01, 4.97, 15.14], [0.0, 4.99, 16.41], [2.0, 6.25, 17.22], [2.0, 8.73, 17.32], [0.0, 7.49, 18.14], [0.0, 2.68, 31.69], [0.0, 0.16, 31.14], [2.01, 1.48, 30.86], [2.01, 8.88, 30.63], [2.01, 3.93, 30.99], [2.01, 6.29, 30.4], [0.0, 7.57, 30.04], [0.0, 4.92, 29.8], [4.01, 2.43, 29.32], [2.0, 0.47, 28.68], [2.01, 7.8, 28.4], [2.01, 5.04, 28.21], [0.0, 6.44, 27.54], [0.0, 3.88, 27.34], [0.0, 8.86, 27.43], [0.0, 1.26, 27.17], [2.01, 2.62, 26.6], [2.01, 9.93, 26.27], [2.01, 7.32, 26.05], [0.0, 5.37, 25.32], [0.0, 2.76, 25.1], [0.0, 0.09, 24.77], [2.01, 1.44, 24.14], [2.01, 8.84, 24.01], [2.01, 3.83, 23.99], [2.01, 6.23, 23.87], [0.0, 7.62, 23.24], [0.0, 4.9, 22.94], [0.0, 2.23, 22.69], [2.0, 0.37, 21.93], [2.0, 7.8, 21.75], [2.01, 5.06, 21.41], [0.0, 6.44, 20.84], [0.0, 3.76, 20.74], [4.01, 8.84, 20.42], [4.01, 1.26, 20.47], [2.01, 2.66, 19.74], [2.0, 0.01, 19.51], [2.01, 7.19, 19.43], [4.01, 5.09, 18.74]], "relaxed_positions_A": [[4.01, 2.5, 6.73], [2.0, 9.99, 6.71], [4.01, 0.0, 8.1], [2.0, 1.26, 8.8], [2.0, 3.74, 8.8], [4.01, 2.5, 9.53], [0.0, 0.0, 10.96], [2.0, 2.5, 10.96], [0.0, 2.5, 12.37], [2.01, 3.75, 13.09], [2.01, 1.25, 13.09], [0.0, 4.97, 13.8], [4.01, 2.38, 15.37], [2.01, 0.04, 15.29], [4.01, 0.05, 17.98], [2.01, 1.36, 17.41], [2.01, 3.81, 17.4], [0.0, 2.63, 18.33], [4.01, 7.49, 6.73], [2.0, 4.99, 6.71], [4.01, 4.99, 8.1], [2.0, 6.25, 8.8], [2.0, 8.73, 8.8], [4.01, 7.49, 9.53], [0.0, 5.0, 10.96], [2.0, 7.49, 10.96], [0.0, 7.49, 12.37], [2.01, 8.74, 13.09], [2.01, 6.24, 13.09], [-0.0, 0.01, 13.76], [4.01, 7.58, 15.26], [2.01, 4.97, 15.16], [0.0, 4.99, 16.43], [2.01, 6.24, 17.25], [2.01, 8.75, 17.33], [0.0, 7.51, 18.15], [0.0, 2.7, 31.77], [0.0, 0.18, 31.22], [2.01, 1.5, 30.94], [2.0, 8.9, 30.71], [2.01, 3.95, 31.07], [2.0, 6.31, 30.48], [0.0, 7.59, 30.12], [0.0, 4.94, 29.88], [4.01, 2.45, 29.4], [2.0, 0.49, 28.76], [2.01, 7.82, 28.48], [2.01, 5.06, 28.29], [0.0, 6.46, 27.62], [-0.0, 3.9, 27.42], [0.0, 8.88, 27.51], [-0.0, 1.28, 27.25], [2.0, 2.64, 26.68], [2.01, 9.95, 26.35], [2.01, 7.34, 26.13], [-0.0, 5.39, 25.4], [0.0, 2.78, 25.18], [0.0, 0.11, 24.85], [2.01, 1.44, 24.18], [2.01, 8.86, 24.07], [2.01, 3.85, 24.07], [2.0, 6.26, 23.97], [0.0, 7.63, 23.29], [0.0, 4.93, 23.0], [0.0, 2.25, 22.76], [2.01, 0.37, 21.95], [2.01, 7.79, 21.81], [2.01, 5.06, 21.47], [0.0, 6.43, 20.88], [0.0, 3.77, 20.79], [4.01, 8.85, 20.44], [4.01, 1.28, 20.52], [2.01, 2.66, 19.75], [2.01, 0.03, 19.52], [2.01, 7.2, 19.46], [4.01, 5.11, 18.77]], "largest_force_eV_per_A": 0.015}, "notes_on_the_results": {"warnings": ["The joined cell has rearranged, moving an atom of Cu in YCu₅ by 1.3 Å, and another search could end elsewhere."]}, "run_times": ["structure search with the learned potential PET-MAD and D3 (76 atoms): 180 s on 16 vCPUs (AMD EPYC).", "r²SCAN+rVV10 relaxation of a slab in our DFT code, 7 runs (36 to 76 atoms): 40 to 180 s each on 16 vCPUs (Intel Xeon).", "r²SCAN+rVV10 single point of a slab in our DFT code, 7 runs (36 to 76 atoms): 41 to 329 s each on 16 vCPUs (Intel Xeon)."]}